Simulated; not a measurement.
{"formula": "C18H26N4O12Zn", "space_group": "P-1", "property": "refractive index and optical absorption", "method": {"name": "r²SCAN+rVV10 by independent particles, moved to HSE06's gap, without excitons, local fields, phonons or spin–orbit coupling", "program": "dft", "known_error": "In our tests on 54 crystals with direct gaps over 1.2 eV, it missed the refractive index measured below the gap by 3% on average, while Abbe numbers were about a quarter too high, and absorption near the edge was often only half the measured."}, "notes": ["Local fields would lower the index and the absorption most for light polarised perpendicular to its chains.", "Coordinates of k are in the reciprocal axes of the conventional cell.", "The remaining notes are on the crystal's structure and ground state.", "The gap in r²SCAN+rVV10 is typically 20 to 30% too narrow, by our tests."], "caution": "Some of these results are doubtful; see the notes after them.", "values": {"refractive_index_at_long_wavelengths": 1.69, "electronic_permittivity": 2.85, "refractive_index_at_589_nm": 1.72, "refractive_index_at_589_nm_by_polarisation": {"at 37° from b": 1.58, "at 56° from b": 1.76, "at 46° from a": 1.81}, "birefringence_at_long_wavelengths": 0.202, "birefringence_at_589_nm": 0.221, "abbe_number": 34, "onset_of_direct_absorption_at_1_per_μm_eV": 4.78, "onset_above_band_gap_eV": 0.32, "onset_of_direct_absorption_at_10_per_μm_eV": 4.83, "direct_absorption_at_589_nm_per_μm": 0, "efficiency_of_an_ideal_solar_cell_0.5_μm_thick_by_direct_absorption_percent": 0.0}, "structure": {"cell": {"a": 6.577, "b": 8.204, "c": 10.206, "alpha": 78.91, "beta": 80.72, "gamma": 72}, "sites": [["N", "2i", 0.1717, 0.8733, 0.567], ["N", "2i", 0.288, 0.8209, 0.0326], ["H", "2i", 0.0607, 0.4959, 0.6881], ["H", "2i", 0.0676, 0.6914, 0.4939], ["H", "2i", 0.0968, 0.8503, 0.6635], ["H", "2i", 0.1561, 0.8467, 0.3704], ["H", "2i", 0.1392, 0.4768, 0.9383], ["H", "2i", 0.1766, 0.2967, 0.7231], ["H", "2i", 0.1913, 0.674, 0.2049], ["H", "2i", 0.2476, 0.0894, 0.6052], ["H", "2i", 0.2565, 0.0738, 0.4335], ["H", "2i", 0.3326, 0.7941, 0.5664], ["H", "2i", 0.3321, 0.3362, 0.3634], ["H", "2i", 0.3354, 0.3707, 0.5086], ["H", "2i", 0.4383, 0.5189, 0.7656], ["Zn", "1a", 0, 0, 0], ["C", "2i", 0.0632, 0.8271, 0.4679], ["C", "2i", 0.1613, 0.2413, 0.1638], ["C", "2i", 0.1666, 0.0594, 0.5323], ["C", "2i", 0.301, 0.3926, 0.9481], ["C", "2i", 0.3276, 0.6905, 0.1338], ["C", "2i", 0.3422, 0.2584, 0.056], ["C", "2i", 0.3869, 0.0033, 0.8314], ["C", "2i", 0.4478, 0.8482, 0.9393], ["C", "2i", 0.4662, 0.4186, 0.8519], ["O", "2i", 0.0342, 0.1603, 0.1498], ["O", "2i", 0.1385, 0.3252, 0.259], ["O", "2i", 0.1513, 0.394, 0.6496], ["O", "2i", 0.1911, 0.0977, 0.8429], ["O", "2i", 0.4261, 0.3481, 0.4237], ["O", "2i", 0.4736, 0.9699, 0.2598]], "relaxed_in": "r²SCAN+rVV10", "starting_structure": "a measured one from the Crystallography Open Database"}, "ground_state": {"method": "r²SCAN+rVV10", "program": "dft", "energy_above_hull_meV_per_atom": 141, "magnetic_order": "none"}, "notes_on_the_results": {"notes": ["Every transition is moved up by 1.34 eV, which makes the least direct gap 4.46 eV, as in HSE06. That is also its band gap.", "The transition across r²SCAN+rVV10's least direct gap, at the zone-boundary point k = (0.5, 0.5, 0), is weak: its Kane energy 2|p|²/m is 0.01 eV, as a mean over polarisations. The first transition at that point whose mean Kane energy is 1 eV or more lies 1.74 eV higher.", "Direct absorption that is under 1 per μm, but can still matter in a thick piece, begins at the least direct gap of 4.46 eV.", "Some polarisation reaches 1 per μm at 4.47 eV, but from 4.55 to 4.76 eV none does, and only at 5.18 eV do they all. The first polarisation lies at 37° from c and the last at 34° from a, 79° apart. In between, the strongest absorption falls back to 0.03 per μm, at 4.70 eV.", "Up to 11 eV, the mean ε₂, smoothed, has 5 peaks, of which the lowest in energy and the most prominent are 1.0 at 5.2 eV, 2.5 at 6.1 eV, 2.5 at 6.6 eV and 2.0 at 8.1 eV.", "A weaker band lies below the main absorption, and the onset at 1 per μm may be either's.", "The onsets share the error of HSE06's gap. In our tests on crystals other than halides to which it gave 4 to 6 eV, HSE06 missed 14 measured band gaps by 0.4 eV on average, nearly always too narrow, and 28 edges of absorption by as much, either way."]}, "run_times": {"this_property": ["HSE06 single point with band energies (61 atoms, 12 k-points, bands at 8 k-points): 43 s on 16 vCPUs (AMD EPYC).", "r²SCAN+rVV10 single point with independent-particle optics, 2 runs (61 atoms, 40 k-points): 37 s (1 k-point for the optics, 82 empty bands) and 6.8 min (134 empty bands) on 16 vCPUs (AMD EPYC).", "Together these used 2.2 vCPU-hours."]}}